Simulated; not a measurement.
{"formula": "Ge(SO3)2", "space_group": "P2_1/c", "property": "band gap under pressure", "method": {"name": "r²SCAN, from cells of slightly less and more volume with the shape and atoms relaxed, at 0 K", "program": "dft", "known_error": "In our tests of r²SCAN on nine mostly stiff crystals without moments, the gap's dE/d ln V was on average 1.0 eV from the measured one and its dE/dP 7 meV per GPa, though a soft crystal's error per GPa can be many times that."}, "notes": ["The remaining notes are on the crystal's structure and ground state.", "The gap in r²SCAN is typically 20 to 30% too narrow, by our tests."], "caution": "Some of these results are doubtful; see the notes after them.", "values": {"gap_slope_with_pressure_meV_per_GPa": null, "gap_slope_with_log_volume_eV": null, "least_direct_gap_slope_with_log_volume_eV": null, "hydrostatic_bulk_modulus_GPa": 36.5}, "structure": {"cell": {"a": 4.907, "b": 6.643, "c": 8.67, "beta": 123.88}, "sites": [["Ge", "2a", 0, 0, 0], ["S", "4e", 0.32, 0.1866, 0.8086], ["O", "4e", 0.206, 0.0934, 0.2457], ["O", "4e", 0.2771, 0.1717, 0.9733], ["O", "4e", 0.3035, 0.7152, 0.5857]], "relaxed_in": "r²SCAN", "starting_structure": "a guess, made by putting other elements into another crystal's structure, and relaxing or resizing it with learned potentials"}, "ground_state": {"method": "r²SCAN", "program": "dft", "energy_above_hull_meV_per_atom": 32, "band_gap_eV": 3.97, "magnetic_order": "none"}, "notes_on_the_results": {"notes": ["With 2% less and more volume (steps of 0.02 in ln V), and the shape and atoms relaxed, the pressure changes by +0.73 and −0.74 GPa, which is a bulk modulus of 36.5 GPa. Each 1% of volume changes a by −0.02%, b by 0.97% and c by 0.05%, and the angles too.", "The r²SCAN gap changes by +7 meV when squeezed and by −26 meV when stretched. Those make no single slope. The squeezed side alone gives a dE/d ln V of −0.35 eV and the stretched side −1.28, and neither counts as a result.", "The least direct gap changes by +13 meV when squeezed and by −23 meV when stretched. Those make no single slope. The squeezed side alone gives a dE/d ln V of −0.67 eV and the stretched side −1.16, and neither counts as a result."]}, "run_times": {"this_property": ["r²SCAN relaxation in a fixed cell, 9 runs (18 atoms, 160 k-points): from 7 s (1 step) to 20 s (6 steps) on 16 vCPUs (AMD EPYC), summing to 2.2 min.", "r²SCAN single point with band energies, 3 runs (18 atoms): from 6 s (48 k-points, bands at 48 k-points) to 7 s (40 k-points, bands at 61 k-points) on 16 vCPUs (AMD EPYC), summing to 20 s.", "Together these used 41 vCPU-minutes."]}}